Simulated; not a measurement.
{"formula": "Ru", "space_group": "P6_3/mmc", "property": "Bader charges", "method": {"name": "r²SCAN, with Bader's analysis of the density", "program": "our DFT code", "known_error": "In our tests on over 100 crystals, our DFT code's and VASP's mean charges of an element differed by 0.01 e in the median, and by about 0.3 e at most, in perchlorates, where our DFT code's match a calculation with all the electrons."}, "notes": ["A Bader charge is not an oxidation state: in a salt it's usually smaller, and in an alloy it also counts how the atoms share the space.", "Our own script averages the atoms' charges, and gives any maximum of the density on a bond between two like atoms of a non-metal or metalloid to those atoms.", "Electrons between the atoms, as in an electride, count as an atom's unless the density has a maximum there.", "The remaining notes are on the crystal's structure and ground state.", "A crystal with this formula and space group has been made, but this one began from another, predicted structure, and needn't have the same arrangement of atoms."], "values": {"mean_charges_e": {"Ru": 0.0}, "mean_basin_volumes_Å3": {"Ru": 13.5}}, "structure": {"cell": {"a": 2.688, "c": 8.652}, "sites": [["Ru", "2a", 0, 0, 0], ["Ru", "2c", "1/3", "2/3", 0.25]], "relaxed_in": "r²SCAN", "starting_structure": "a calculated one from the Alexandria database"}, "ground_state": {"method": "r²SCAN", "program": "our DFT code", "energy_above_hull_meV_per_atom": 89, "magnetic_order": "none"}, "notes_on_the_results": {"notes": ["The remaining notes are on the crystal's structure and ground state.", "Another structure of this formula, a measured one (COD 9017842) in space group P6_3/mmc too but with its atoms arranged differently, lies 88 meV per atom below the crystal."]}, "run_times": {"this_property": ["Our DFT code, r²SCAN single point with Bader charges (4 atoms, 5,000 k-points): 15 s on 4 vCPUs (AMD EPYC)."]}}